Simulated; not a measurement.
{"series": "A molecule breaks one of a surface atom's bonds (the etchant: H₂O; the proton's relay: none; the surface: Ge(110), with one H on each top Ge atom; the site: 1; the bond: to *Ge (a back bond); the atom's bonds to the solid: 3)", "what_changes": "the atom's end groups", "about": "These values are gathered from the members' own records, and the series may have further members that aren't given here. A pair of members is compared in the methods that have both. The methods disagree on it if two put it in opposite orders, each by more than any stated margin, and it's otherwise too close to tell if one is within that margin. Signs are counted likewise. A percentage is null where the mean size is within the margin. Agreement between methods doesn't show that they're right.", "quantities": [{"quantity": "the adsorption energy, in eV", "methods_and_checks": ["Plane-wave PAW DFT on slabs in VASP 6.6.1, with no zero-point terms. A learned potential proposed the structures, r²SCAN+rVV10 converged them, and any other method is a single point on those. Where 17 saddles from the same search were set against experiments, mostly for small molecules on silicon and metals, r²SCAN+rVV10's energy from the gas was off by 0.38 eV on average (70% of their mean size), and too low in 16. Against seven measured activation energies of eliminations from silanes, halodisilanes and germanes in the gas, r²SCAN+rVV10 with zero-point terms was off by 0.18 eV on average (8%), and missed our mark on the changes between like reactions (0.28 eV off, or about 100% of their mean size). On those molecules ωB97M-V (7%) and CCSD(T) (5%) met our marks. The highest step of one atom's removal didn't predict the measured activation energies of eight whole etches of Si and SiO₂, and missed our mark. Three of those, all by halogens or their atoms, had a stage for which no path to a stable product was found, and the other five were off by 0.8 eV on average (about 80%). These checks, and any counts of repeated searches, are from calculations in our DFT code, another code. The quickest 26 of 28 steps that were searched afresh in both codes had the same sort of outcome, though in one a search found only a part of the path. Their r²SCAN+rVV10 barriers and other energies differed by a mean 0.018 eV (under 2%), and by at most 0.05 eV but for two reaction energies (0.13 and 0.28 eV), whose searches probably found different products. The other 2 weren't compared. RPBE has no dispersion term, so can put a state that dispersion binds, as it does a large adsorbed molecule, far too high. The methods' agreement is therefore also counted without it. A value “on a cluster” is a hybrid's on the slab, corrected to the named method on a cluster that is cut from it, and so isn't independent of that hybrid's."], "members": [{"member": "(OH)", "note": "Its own record lists a doubt.", "r²SCAN+rVV10": -0.37, "HSE06-D3(BJ)": -0.34, "rev-vdW-DF2": -0.35, "RPBE": -0.11, "ωB97M-V on a cluster": -0.35}, {"member": "F", "r²SCAN+rVV10": -0.32, "HSE06-D3(BJ)": -0.28, "rev-vdW-DF2": -0.28, "RPBE": -0.04, "ωB97M-V on a cluster": -0.27}, {"member": "H", "note": "Its own record lists a doubt. Its path starts with one bond already parted, for which no saddle was located.", "r²SCAN+rVV10": -0.15, "HSE06-D3(BJ)": -0.13, "rev-vdW-DF2": -0.13, "RPBE": 0.04, "ωB97M-V on a cluster": -0.13}], "agreement": {"margin": 0.03, "all methods but RPBE and ωB97M-V on a cluster": {"on_each_member's_sign": {"agree": 3, "disagree": 0}, "on_each_pair's_order": {"agree": 3, "disagree": 0}}, "all methods": {"on_each_member's_sign": {"agree": 2, "disagree": 1}, "on_each_pair's_order": {"agree": 3, "disagree": 0}}, "HSE06-D3(BJ) against r²SCAN+rVV10": {"on_each_member's_sign": {"agree": 3, "disagree": 0}, "on_each_pair's_order": {"agree": 3, "disagree": 0}, "mean_difference": 0.03, "mean_absolute_difference_as_percent_of_the_mean_size": 10.7, "mean_absolute_difference_in_changes_between_members_as_percent_of_their_mean_size": 9.1}, "rev-vdW-DF2 against r²SCAN+rVV10": {"on_each_member's_sign": {"agree": 3, "disagree": 0}, "on_each_pair's_order": {"agree": 3, "disagree": 0}, "mean_difference": 0.0267, "mean_absolute_difference_as_percent_of_the_mean_size": 9.5, "mean_absolute_difference_in_changes_between_members_as_percent_of_their_mean_size": 9.1}, "RPBE against r²SCAN+rVV10": {"on_each_member's_sign": {"agree": 2, "disagree": 1}, "on_each_pair's_order": {"agree": 3, "disagree": 0}, "mean_difference": 0.243, "mean_absolute_difference_as_percent_of_the_mean_size": 86.9, "mean_absolute_difference_in_changes_between_members_as_percent_of_their_mean_size": 40.9}, "ωB97M-V on a cluster against r²SCAN+rVV10": {"on_each_member's_sign": {"agree": 3, "disagree": 0}, "on_each_pair's_order": {"agree": 3, "disagree": 0}, "mean_difference": 0.03, "mean_absolute_difference_as_percent_of_the_mean_size": 10.7, "mean_absolute_difference_in_changes_between_members_as_percent_of_their_mean_size": 13.6}}}, {"quantity": "the reaction energy, in eV", "methods_and_checks": ["Plane-wave PAW DFT on slabs in VASP 6.6.1, with no zero-point terms. A learned potential proposed the structures, r²SCAN+rVV10 converged them, and any other method is a single point on those. Where 17 saddles from the same search were set against experiments, mostly for small molecules on silicon and metals, r²SCAN+rVV10's energy from the gas was off by 0.38 eV on average (70% of their mean size), and too low in 16. Against seven measured activation energies of eliminations from silanes, halodisilanes and germanes in the gas, r²SCAN+rVV10 with zero-point terms was off by 0.18 eV on average (8%), and missed our mark on the changes between like reactions (0.28 eV off, or about 100% of their mean size). On those molecules ωB97M-V (7%) and CCSD(T) (5%) met our marks. The highest step of one atom's removal didn't predict the measured activation energies of eight whole etches of Si and SiO₂, and missed our mark. Three of those, all by halogens or their atoms, had a stage for which no path to a stable product was found, and the other five were off by 0.8 eV on average (about 80%). These checks, and any counts of repeated searches, are from calculations in our DFT code, another code. The quickest 26 of 28 steps that were searched afresh in both codes had the same sort of outcome, though in one a search found only a part of the path. Their r²SCAN+rVV10 barriers and other energies differed by a mean 0.018 eV (under 2%), and by at most 0.05 eV but for two reaction energies (0.13 and 0.28 eV), whose searches probably found different products. The other 2 weren't compared. RPBE has no dispersion term, so can put a state that dispersion binds, as it does a large adsorbed molecule, far too high. The methods' agreement is therefore also counted without it. A value “on a cluster” is a hybrid's on the slab, corrected to the named method on a cluster that is cut from it, and so isn't independent of that hybrid's."], "members": [{"member": "(OH)", "note": "Its own record lists a doubt.", "r²SCAN+rVV10": 0.3, "HSE06-D3(BJ)": 0.46, "rev-vdW-DF2": 0.31, "RPBE": 0.54, "ωB97M-V on a cluster": 0.35}, {"member": "F", "r²SCAN+rVV10": 0.27, "HSE06-D3(BJ)": 0.42, "rev-vdW-DF2": 0.3, "RPBE": 0.57, "ωB97M-V on a cluster": 0.31}, {"member": "H", "note": "Its own record lists a doubt. It's to the lowest product found. The path's own is +0.59 eV in r²SCAN+rVV10. ", "r²SCAN+rVV10": 0.52, "HSE06-D3(BJ)": 0.66, "rev-vdW-DF2": 0.48, "RPBE": 0.69}], "agreement": {"margin": 0.03, "all methods but RPBE and ωB97M-V on a cluster": {"on_each_member's_sign": {"agree": 3, "disagree": 0}, "on_each_pair's_order": {"agree": 2, "disagree": 0, "too_close_to_tell": 1}}, "all methods": {"on_each_member's_sign": {"agree": 3, "disagree": 0}, "on_each_pair's_order": {"agree": 2, "disagree": 0, "too_close_to_tell": 1}}, "HSE06-D3(BJ) against r²SCAN+rVV10": {"on_each_member's_sign": {"agree": 3, "disagree": 0}, "on_each_pair's_order": {"agree": 2, "disagree": 0, "too_close_to_tell": 1}, "mean_difference": 0.15, "mean_absolute_difference_as_percent_of_the_mean_size": 41.3, "mean_absolute_difference_in_changes_between_members_as_percent_of_their_mean_size": 8.0}, "rev-vdW-DF2 against r²SCAN+rVV10": {"on_each_member's_sign": {"agree": 3, "disagree": 0}, "on_each_pair's_order": {"agree": 2, "disagree": 0, "too_close_to_tell": 1}, "mean_difference": 0.0, "mean_absolute_difference_as_percent_of_the_mean_size": 7.3, "mean_absolute_difference_in_changes_between_members_as_percent_of_their_mean_size": 28.0}, "RPBE against r²SCAN+rVV10": {"on_each_member's_sign": {"agree": 3, "disagree": 0}, "on_each_pair's_order": {"agree": 2, "disagree": 0, "too_close_to_tell": 1}, "mean_difference": 0.237, "mean_absolute_difference_as_percent_of_the_mean_size": 65.1, "mean_absolute_difference_in_changes_between_members_as_percent_of_their_mean_size": 52.0}, "ωB97M-V on a cluster against r²SCAN+rVV10": {"on_each_member's_sign": {"agree": 2, "disagree": 0}, "on_each_pair's_order": {"agree": 0, "disagree": 0, "too_close_to_tell": 1}, "mean_difference": 0.045, "mean_absolute_difference_as_percent_of_the_mean_size": 15.8, "mean_absolute_difference_in_changes_between_members_as_percent_of_their_mean_size": null}}}]}